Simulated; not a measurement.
{"formula": "Sc3Ru2In3", "space_group": "P-62m", "property": "plasma frequency and Fermi velocity", "method": {"name": "r²SCAN", "program": "The DFT code and BoltzTraP2 26.3.1", "known_error": "In our tests on 28 metals, its plasma frequencies missed the measured ones by 13% in the median and were mostly too high, most of all in the magnets Fe and FeSn, at 1.7 and 2.6 times the measured."}, "notes": ["BoltzTraP2 interpolated the bands from 315 irreducible k-points. The sums over the Fermi surface are at 300 K, without spin–orbit coupling. The plasma frequency is Drude's, unscreened. All electrons are taken to have one mean free path λ, which isn't calculated. Correlations that make electrons heavier are left out."], "values": {"plasma_frequency_eV": 3.78, "rms_fermi_velocity_1e5_m_per_s": 3.72, "resistivity_times_mean_free_path_1e-16_ohm_m2": 14.7, "lowest_plasma_frequency_eV": 3.74, "highest_plasma_frequency_eV": 3.8, "resistivity_times_mean_free_path_along_best_axis_1e-16_ohm_m2": 14.6, "resistivity_times_mean_free_path_along_worst_axis_1e-16_ohm_m2": 15.1}, "structure": {"cell": {"a": 7.422, "c": 3.303}, "sites": [["Sc", "3f", 0.4197, 0, 0], ["Ru", "2d", "1/3", "2/3", 0.5], ["In", "3g", 0.7604, 0, 0.5]], "relaxed_in": "r²SCAN", "starting_structure": "a calculated one from the Alexandria database"}, "ground_state": {"method": "r²SCAN", "program": "dft", "energy_above_hull_meV_per_atom": 74, "magnetic_order": "none"}, "notes_on_the_results": {"notes": ["The plasma frequency is 3.80 eV in the ab plane and 3.74 along c, with a root mean square of 3.78. On their own k-mesh, these sums have 0.78 states per eV and atom at the Fermi level.", "The resistivity times λ is 14.6 × 10⁻¹⁶ Ω m² in the ab plane and 15.1 along c, with a harmonic mean of 14.7."]}, "run_times": {"this_property": ["r²SCAN single point with band energies, 2 runs (8 atoms, 324 k-points): 18 s (bands at 64 k-points) and 25 s (bands at 132 k-points) on 4 vCPUs (AMD EPYC).", "r²SCAN single point with band energies, 3 runs (8 atoms, 324 k-points): from 14 s (bands at 315 k-points) to 21 s (bands at 320 k-points) on 16 vCPUs (AMD EPYC), summing to 55 s.", "BoltzTraP2, band interpolation and Boltzmann transport, 3 runs (8 atoms, 6 bands): from 7 s (64 irreducible k-points) to 7 s (315 irreducible k-points) on 4 vCPUs (AMD EPYC), summing to 21 s.", "Together these used 19 vCPU-minutes."]}}